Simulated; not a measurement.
{"formula": "ScTe2", "space_group": "Cmcm", "property": "relaxed structure and formation energy", "method": {"name": "r²SCAN+rVV10", "program": "dft"}, "notes": ["A learned potential took the relaxation's first steps, and DFT finished it. No distortion of lower symmetry was looked for, except any that an order of spins or orbitals brings, so the crystal may be unstable against one.", "The values with spin–orbit coupling rest on a further run, with no atom moved. All the others leave it out.", "The hull is built from a list of measured and predicted phases of these elements, in the same method. Most of those were relaxed by a learned potential and then loosely by DFT, which in a few left the potential's cell as it was.", "In our tests the cohesive energies of 22 transition metals missed by 0.4 eV per atom on average, and a compound carries its elements' errors in proportion.", "The states at the Fermi level are averaged over about 0.1 eV.", "A label such as Te1 counts that element's sites, in the structure's order.", "The formation energy is relative to hcp Sc (ferromagnetic in r²SCAN+rVV10, unlike the real metal; the moments lower that metal by about 40 meV per Sc atom) and trigonal Te."], "structure": {"cell": {"a": 4.149, "b": 15.018, "c": 5.723}, "sites": [["Sc", "4c", 0, 0.1759, 0.25], ["Te", "4c", 0, 0.5335, 0.25], ["Te", "4c", 0, 0.8146, 0.25]], "relaxed_in": "r²SCAN+rVV10", "before_relaxation": {"source": "a calculated one from the Alexandria database", "space_group": "Cmcm", "cell": {"a": 4.165, "b": 15.204, "c": 5.712}, "sites": [["Sc", "4c", 0, 0.1797, 0.25], ["Te", "4c", 0, 0.5389, 0.25], ["Te", "4c", 0, 0.8183, 0.25]]}}, "values": {"formation_energy_eV_per_atom": -1.138, "energy_above_hull_meV_per_atom": 64, "cohesive_energy_eV_per_atom": 4.21, "band_gap_eV": 0.0, "states_at_fermi_level_per_eV_per_atom": 0.19, "unenhanced_sommerfeld_coefficient_mJ_per_K2_per_mol_of_atoms": 0.46, "density_g_per_cm3": 5.59, "volume_Å3_per_atom": 29.72, "magnetic_order": "none", "formation_energy_with_spin_orbit_eV_per_atom": -1.133, "band_gap_with_spin_orbit_eV": 0.0, "states_at_fermi_level_with_spin_orbit_per_eV_per_atom": 0.22, "dimensions_of_bonding": 3, "is_polar": false, "nearest_neighbours_Å": {"Sc–Te": 2.87}, "neighbours": {"Sc": "6 Te (2 at 2.87, 2 at 2.94 and 2 at 2.98 Å) [ScTe₆ octahedron]", "Te1": "2 Sc at 2.98 Å and 2 Te at 3.03 Å", "Te2": "4 Sc (2 at 2.87 and 2 at 2.94 Å)"}, "lowest_mixture_of_other_formulas": [{"formula": "Sc2Te3", "space_group": "Fddd", "share_of_atoms": 0.833, "formation_energy_eV_per_atom": -1.442, "structure_is_from": "the Materials Project"}, {"formula": "Te", "share_of_atoms": 0.167}], "energy_above_that_mixture_meV_per_atom": 64}, "notes_on_the_results": {"notes": ["Through its 6 Te, Sc shares edges with 6 Sc, and corners with 2 Sc (Sc–Te–Sc 174°).", "Another structure of this formula, one from Alexandria in space group Immm, lies 7 meV per atom below the crystal. That structure has a formation energy of −1.145 eV per atom and 27.0 Å³ per atom, and is listed with 6 atoms in its primitive cell. On its own mesh of k-points, that structure's gap is zero in r²SCAN+rVV10.", "No lower state came from starting with parallel spins. The first, coarse run had moments, which died in the relaxation.", "It has no gap, as the valence and conduction bands overlap, by at least 0.40 eV.", "With spin–orbit coupling it has no gap, as the valence and conduction bands overlap by at least 0.42 eV. Without it there is none, as they overlap by at least 0.40 eV. The two overlaps come from different k-points, so a change in them needn't all be the coupling's."], "on_the_method": {"known_error": "On compounds with a large volume per atom in our tests, it missed measured formation enthalpies by 0.06 eV per atom and volumes by 1.7% on average. Its competing phases and elements may have used any of our builds. Put on one zero, their energies agreed within 0.13 meV per atom in nine of ten, but about one magnetic run in fifty ended in another state."}}, "run_times": {"relaxation_and_ground_state": ["The learned potential PET-MAD, first guess at the structure, which DFT may not use (6 atoms): 13 s on 4 vCPUs (AMD EPYC).", "r²SCAN+rVV10 single point, 5 runs (6 atoms): from 8 s (200 k-points, light settings) to 18 s (480 k-points) on 4 vCPUs (AMD EPYC), summing to 64 s.", "r²SCAN+rVV10 relaxation, 2 runs (6 atoms, 216 k-points, spin-polarised, 6 steps): 14 to 22 s each on 16 vCPUs (AMD EPYC).", "r²SCAN+rVV10 single point with band energies, 2 runs (6 atoms, 288 k-points): 9 s (bands at 235 k-points) and 14 s (bands at 724 k-points) on 16 vCPUs (AMD EPYC).", "r²SCAN+rVV10 single point with band energies, 2 runs (6 atoms, 288 k-points): 11 s (bands at 11 k-points) and 14 s (bands at 32 k-points) on 4 vCPUs (AMD EPYC).", "r²SCAN+rVV10 single point with density of states (6 atoms, 135 k-points, 1,080-point k-mesh for the density of states): 9 s on 16 vCPUs (AMD EPYC).", "r²SCAN+rVV10+SOC single point with density of states (6 atoms, 135 k-points, 1,080-point k-mesh for the density of states): 18 s on 16 vCPUs (AMD EPYC).", "r²SCAN+rVV10+SOC single point with band energies (6 atoms, 135 k-points, bands at 12 k-points): 7 s on 16 vCPUs (AMD EPYC).", "Together these used 32 vCPU-minutes."]}}